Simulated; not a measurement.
{"formula": "Cr2Ir3B5", "space_group": "Imm2", "property": "electric field gradients and quadrupole couplings", "method": {"name": "r²SCAN", "program": "our DFT code", "known_error": "These runs use our DFT code's usual PAW data, as the ground state did."}, "notes": ["The gradients are for atoms at rest. Vzz is the tensor's principal value of largest size. A coupling is the size of eQVzz/h, for the isotope's tabulated quadrupole moment Q (Stone, IAEA, INDC(NDS)-0833, 2021). A site's number counts its element's sites in the structure's order.", "Spin–orbit coupling is left out, which can move the gradients at and beside Ir. In our tests it moved some heavy elements' by next to nothing, and Bi's in Bi₂Se₃ by over half.", "The gradients are those of the magnetic state, whose order, uneven filling of the orbitals or slight distortion can give a site a gradient or an asymmetry that the structure's symmetry forbids. Where it makes a site's atoms differ, the largest is given. An NQR line leaves out the hyperfine field of that order, which would split it.", "The remaining notes are on the crystal's structure and ground state.", "r²SCAN puts the magnetic metals Cr, Fe and Co too low in energy beside many of their compounds, so one that has been made can seem unstable, most of all where that element is among its competing phases.", "r²SCAN can give a metal moments that are too large, or that the real one lacks, and can choose the wrong order."], "caution": "Some of these results are doubtful; see the notes after them.", "structure": {"cell": {"a": 2.848, "b": 15.294, "c": 4.577}, "sites": [["Cr", "4d", 0, 0.3454, 0], ["Ir", "2a", 0, 0, 0.4876], ["Ir", "4d", 0, 0.0943, -0.0028], ["B", "2b", 0, 0.5, 0.3322], ["B", "4d", 0, 0.2197, 0.2007], ["B", "4d", 0, 0.221, 0.7997]], "relaxed_in": "r²SCAN", "starting_structure": "a guess, made by putting other elements into another crystal's structure, and relaxing or resizing it with learned potentials"}, "values": {"sites": {"Cr": {"Vzz_1e21_V_per_m2": -1.31, "asymmetry": 0.58, "isotope": "53Cr", "quadrupole_coupling_size_MHz": 4.75, "highest_NQR_line_MHz": 2.51}, "Ir1": {"Vzz_1e21_V_per_m2": 7.38, "asymmetry": 0.57, "Vzz_axis": "at 43° to its shortest bond (to B)", "isotope": "191Ir", "quadrupole_coupling_size_MHz": 146, "highest_NQR_line_MHz": 76.7}, "Ir2": {"Vzz_1e21_V_per_m2": -13.6, "asymmetry": 0.63, "Vzz_axis": "along b", "isotope": "191Ir", "quadrupole_coupling_size_MHz": 269, "highest_NQR_line_MHz": 143}, "B1": {"Vzz_1e21_V_per_m2": -0.48, "asymmetry": 0.02, "isotope": "11B", "quadrupole_coupling_size_MHz": 0.475, "highest_NQR_line_MHz": 0.237}, "B2": {"Vzz_1e21_V_per_m2": 0.62, "asymmetry": 0.77, "isotope": "11B", "quadrupole_coupling_size_MHz": 0.61, "highest_NQR_line_MHz": 0.334}, "B3": {"Vzz_1e21_V_per_m2": 0.64, "asymmetry": 0.83, "isotope": "11B", "quadrupole_coupling_size_MHz": 0.632, "highest_NQR_line_MHz": 0.351}}}, "ground_state": {"method": "r²SCAN", "program": "our DFT code", "energy_above_hull_meV_per_atom": 42, "magnetic_order": "antiferromagnetic"}, "repeats": [{"of": "a calculation of field gradients", "report": ["Electric field gradients at Ir, by VASP in r²SCAN, for the crystal at rest. Vzz is the tensor's principal value of largest size, in 10²¹ V/m², and η its asymmetry. C_Q is the size of eQVzz/h, for ¹⁹¹Ir, which has spin 3/2 and Q = +816 mb. Every atom is held where it was in our DFT code's calculation of the field gradients.", "Ir1: Vzz = +8.02 along a and η = 0.69, so ¹⁹¹Ir has C_Q = 158 MHz and its NQR line at 85.3 MHz.", "Ir2: Vzz = −20.2 at 19° to its shortest bond (to B) and η = 0.55, so ¹⁹¹Ir has C_Q = 398 MHz and its NQR line at 209 MHz.", "Of these sites Ir2 counts, since its gradient is the largest.", "Vzz at other sites: Cr −1.49, B1 −0.56, B2 +0.70, B3 +0.72 (with η = 0.84, so of unsure sign).", "Spin–orbit coupling is left out, which can move the gradients at and beside Ir.", "The number of sites follows from the structure, which the repeat holds, so it isn't checked.", "In our repeats of about 150 crystals, VASP's gradients of over 10²¹ V/m² at Os to Hg differed in size from those of our DFT code by a median 19%, and were the larger four times in five."]}], "notes_on_the_results": {"notes": ["By Löwdin's projections in our DFT code, Ir1's d orbitals hold 7.84 electrons, and dxy + dx²−y² − (dxz + dyz)/2 − dz² is 0.00, with z along the axis of Vzz; Ir2's d orbitals hold 7.76 electrons, and dxy + dx²−y² − (dxz + dyz)/2 − dz² is +0.18, with z along the axis of Vzz. These counts move charge from anions to cations, so they compare only between sites with like neighbours, and to about 0.03 electron. A positive imbalance makes Vzz more positive, but uneven p orbitals, which aren't counted, often outweigh it.", "The gradient at Ir1 and Ir2 is less sure than the known error says.", "At Cr, B1, B2 and B3, a coarser mesh of k-points may change the gradient by up to a quarter, or by 0.04 × 10²¹ V/m² where it is small.", "Where the asymmetry is near 1, Vzz's sign and axis say little.", "The remaining notes are on the crystal's structure and ground state.", "In its magnetic order, a distortion strains the crystal by up to 0.2%, which is averaged out in the structure that is given."]}, "run_times": {"this_property": ["Our DFT code, r²SCAN single point with electric field gradients (20 atoms, 1,029 k-points, spin-polarised): 4.3 min on 16 vCPUs (Intel Xeon).", "Our DFT code, r²SCAN single point with electric field gradients on a coarser k-mesh as a check (20 atoms, 540 k-points, spin-polarised): 65 s on 16 vCPUs (Intel Xeon).", "Our DFT code, r²SCAN single point (20 atoms, 540 k-points, spin-polarised): 2.1 min on 16 vCPUs (AMD EPYC).", "Together these used 2.0 vCPU-hours."]}}